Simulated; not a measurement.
{"formula": "K3Cr2P3S12", "space_group": "P2_1/c", "property": "relaxed structure and ground state", "method": {"name": "r²SCAN", "program": "VASP 6.6.1", "in_general": "The crystal is relaxed with density functional theory in VASP, a plane-wave PAW code, using r²SCAN, a meta-GGA functional, with spin. DFT starts from a learned potential's guess (PET-MAD or PET-OMat) where that lies near the starting structure, and from the starting structure too where the guess goes far. A few collinear magnetic orders are tried wherever a moment survives, and the relaxation keeps the starting symmetry unless such an order lowers it. All this is at 0 K, for perfectly ordered crystals, without zero-point energy, spin–orbit coupling, a Hubbard U or long-range dispersion forces. VASP gives the energies, forces and stresses, and our own optimiser moves the atoms and the cell, with the stress corrected for the finite cutoff."}, "values": {"volume_Å3_per_atom": 27.26, "density_g_per_cm3": 2.13, "formation_energy_eV_per_atom": -0.903, "cohesive_energy_eV_per_atom": 3.65, "band_gap_eV": 2.21, "least_direct_gap_eV": 2.22, "magnetic_order": "antiferromagnetic", "net_spin_moment_μB_per_formula_unit": 0.0, "largest_atomic_spin_moment_μB": 2.73}, "structure": {"cell": {"a": 9.882, "b": 12.399, "c": 19.453, "beta": 113.8}, "sites": [["K", "4e", 0.2051, 0.1185, 0.2072], ["K", "4e", 0.2707, 0.0635, 0.5427], ["K", "4e", 0.3017, 0.0845, 0.8723], ["Cr", "4e", 0.2391, 0.7365, 0.7952], ["Cr", "4e", 0.227, 0.7227, 0.6074], ["P", "4e", 0.0234, 0.1758, 0.3498], ["P", "4e", 0.2423, 0.7375, 0.4527], ["P", "4e", 0.486, 0.6365, 0.7528], ["S", "4e", 0.0658, 0.6661, 0.6717], ["S", "4e", 0.0596, 0.6256, 0.075], ["S", "4e", 0.0838, 0.607, 0.2537], ["S", "4e", 0.1155, 0.662, 0.8687], ["S", "4e", 0.1174, 0.6343, 0.485], ["S", "4e", 0.241, 0.1684, 0.3865], ["S", "4e", 0.2956, 0.1324, 0.7062], ["S", "4e", 0.3786, 0.6669, 0.4096], ["S", "4e", 0.3846, 0.5661, 0.6487], ["S", "4e", 0.3702, 0.6876, 0.0511], ["S", "4e", 0.3947, 0.7068, 0.2307], ["S", "4e", 0.3963, 0.5783, 0.8237]], "relaxed_in": "r²SCAN", "starting_structure": "a measured one from the Crystallography Open Database", "before_relaxation": {"space_group": "P2_1/c", "cell": {"a": 9.733, "b": 12.061, "c": 19.311, "beta": 112.65}, "sites": [["K", "4e", 0.2, 0.1284, 0.203], ["K", "4e", 0.279, 0.0841, 0.551], ["K", "4e", 0.29, 0.1001, 0.886], ["Cr", "4e", 0.218, 0.7272, 0.781], ["Cr", "4e", 0.2227, 0.7207, 0.6046], ["P", "4e", 0.027, 0.1618, 0.354], ["P", "4e", 0.244, 0.7408, 0.462], ["P", "4e", 0.487, 0.6349, 0.746], ["S", "4e", 0.064, 0.6675, 0.665], ["S", "4e", 0.071, 0.628, 0.067], ["S", "4e", 0.091, 0.607, 0.253], ["S", "4e", 0.103, 0.668, 0.876], ["S", "4e", 0.115, 0.609, 0.474], ["S", "4e", 0.247, 0.1703, 0.387], ["S", "4e", 0.286, 0.123, 0.722], ["S", "4e", 0.358, 0.684, 0.399], ["S", "4e", 0.381, 0.56, 0.64], ["S", "4e", 0.383, 0.679, 0.062], ["S", "4e", 0.395, 0.703, 0.233], ["S", "4e", 0.411, 0.582, 0.832]]}}, "measured": ["Measured at an unlisted temperature: a = 9.733 Å, b = 12.061 Å, c = 19.311 Å and β = 112.65° (Coste et al., Journal of Solid State Chemistry 162, 195, 2001; COD 1525826). The relaxed volume is 4.2% larger. In the measured cell, the relaxed fractional coordinates put the farthest atom 0.38 Å from its measured place. One K atom's nearest neighbours in the measured crystal include S at 2.80 Å, and in the relaxed one those two lie 3.16 Å apart."], "notes_on_the_results": {"notes": ["Relaxed K₃Cr₂P₃S₁₂: space group P2_1/c, 80 atoms in the primitive cell, 27.26 Å³ per atom, 2.13 g/cm³", "Neighbours: K1 has 8 S at 3.22 to 3.82 Å [1 more S at 3.98 Å]. K2 has 6 S at 3.21 to 3.36 Å. K3 has 6 S at 3.15 to 3.53 Å [1 more S at 4.10 Å]. Cr1 and Cr2 have 6 S at 2.38 to 2.49 Å [CrS₆ octahedron, angles 81 to 104°]. P1, P2 and P3 have 4 S at 1.98 to 2.12 Å. S1 has 1 P at 2.12 Å, 2 Cr at 2.48 and 2.49 Å and 2 K at 3.53 and 3.75 Å. S2, S3, S9 and S12 have 1 P at 2.04 to 2.06 Å, 1 Cr at 2.40 to 2.42 Å (P–S–Cr 88 to 90°) and 2 K at 3.23 to 3.40 Å. S4 has 1 P at 2.04 Å and 1 Cr at 2.41 Å (P–S–Cr 87°). S5 has 1 P at 2.04 Å, 1 Cr at 2.44 Å (P–S–Cr 86°) and 1 K at 3.82 Å. S6 and S7 have 1 P at 1.98 Å and 3 K at 3.15 to 3.42 Å. S8 and S10 have 1 P at 2.04 to 2.05 Å, 1 Cr at 2.38 to 2.41 Å (P–S–Cr 87 to 88°) and 1 K at 3.22 to 3.25 Å. S11 has 1 P at 2.11 Å, 2 Cr at 2.45 and 2.46 Å and 1 K at 3.80 Å. The shortest Cr–Cr distance is 3.61 Å and K–P 3.82 Å.", "DFT ends in this structure both from the starting structure and from a learned potential's guess.", "Formation energy: −0.903 eV per atom, from bcc K (space group Im-3m), antiferromagnetic bcc Cr (space group Im-3m), black P (space group Cmce; measured enthalpies usually start from red P or else from white P, which lies higher) and orthorhombic S₈ (space group Fddd).", "Magnetism: antiferromagnetic, with no net moment. Spins are parallel out to 3.61 Å, and opposed in all of the Cr1–Cr2 pairs at 6.14 Å and in all of the Cr2–Cr2 pairs at 7.28 Å. The moments within atomic spheres, whose radii are about 0.4 of each atom's shortest bond and so grow with it, are Cr1 ±2.73, Cr2 ±2.72, S1 ±0.04, S11 ±0.04 μB. A doubled cell would be over our limit of 80 atoms, so spins that are one cell apart were parallel in every start.", "This is the lowest state found from seven collinear starts. On the structure relaxed from parallel spins, rougher runs with fewer k-points give the states these energies in meV per Cr, by the share of pairs that are opposed: this order (none of Cr1–Cr2 at 3.61 Å, all at 6.14 Å and all of Cr2–Cr2 at 7.28 Å), −2.9; none of Cr1–Cr2 at 3.61 Å, all at 6.14 Å and none of Cr2–Cr2 at 7.28 Å, −2.9; parallel, 0; all of Cr1–Cr2 at 3.61 Å, all at 6.14 Å and all of Cr2–Cr2 at 7.28 Å, +5.6. With the full k-points, and relaxed only where that promised a gain, this state lies 2.9 meV per Cr below parallel spins. Relaxing this order promised next to no gain, so its structure is the one to which the parallel start relaxed. The list leaves out further states, from 0.0 up.", "Band gap (r²SCAN): 2.21 eV, indirect, from the zone-boundary point k = (0.5, 0, 0) to Γ. The least direct gap is 2.22 eV, at Γ. Here k is in the reciprocal axes of the conventional cell."]}, "run_times": {"this_calculation": ["The learned potential PET-OMat, first guess at the structure, which DFT may not use (80 atoms): 22 s on 4 vCPUs (AMD EPYC).", "VASP, r²SCAN single point, 9 runs (80 atoms, 4 k-points, light settings): from 39 min to 2.5 h (both of those: spin-polarised) on 16 vCPUs, summing to 10 h.", "VASP, r²SCAN single point, 2 runs (80 atoms, 12 k-points, spin-polarised): 57 to 82 min each on 32 vCPUs (AMD EPYC).", "The learned potential PET-OMat, finite-difference Hessian to precondition DFT's relaxation, 2 runs (80 atoms): 20 to 22 s each on 4 vCPUs (Intel Xeon).", "VASP, r²SCAN relaxation, 2 runs (80 atoms, spin-polarised): 3.1 h (2 k-points, 11 steps) and 3.3 h (4 k-points, 8 steps) on 32 vCPUs (Intel Xeon).", "VASP, r²SCAN single point with band energies (80 atoms, 12 k-points, bands at 64 k-points, spin-polarised): 9.3 h on 32 vCPUs (AMD EPYC).", "Together these used 739 vCPU-hours."]}}